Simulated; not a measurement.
{"formula": "BaO", "space_group": "Fm-3m", "property": "surface energy and band edges", "of": {"face": "(2 1 0)", "termination": "BaO, with BaO at 1.24 Å beneath it as cut"}, "method": {"name": "r²SCAN on a slab, with HSE06 for the band edges that are marked so", "program": "dft", "known_error": "In our tests on ten faces, ionisation energies were on average 0.4 eV off in HSE06 and 0.8 in r²SCAN, and up to 1.1 and 1.7 too low (MgO), and seven faces' affinities 0.3 and 0.4 eV off on average, and up to 0.9 and 1.2; the surface energy is untested."}, "notes": ["The cut breaks 17.5 Ba–O (2.77 Å) bonds per nm², for the two new faces together.", "The slab is bare and stoichiometric. A learned potential (PET-OMat) chose its cut and starting positions, from which r²SCAN relaxed it, with its middle held. A reconstruction may have been missed.", "The remaining notes are on the crystal's structure and ground state.", "The gap in r²SCAN is typically 20 to 30% too narrow, by our tests."], "structure": {"cell": {"a": 5.544}, "sites": [["Ba", "4a", 0, 0, 0], ["O", "4b", 0.5, 0.5, 0.5]], "relaxed_in": "r²SCAN", "starting_structure": "a measured one from the Crystallography Open Database", "slab": {"atoms": 36, "thickness_A": 22.3, "surface_cell": {"a": 5.54, "b": 6.79, "gamma": 114.1}}}, "values": {"surface_energy_J_per_m2": 0.59, "ionisation_energy_eV": 3.12, "electron_affinity_eV": 0.75, "ionisation_energy_hse06_eV": 3.71, "electron_affinity_hse06_eV": 0.39, "tensile_surface_stress_averaged_over_directions_N_per_m": 0.4, "outer_atoms_move_out_from_slab_middle_A": {"Ba": -0.08, "O": -0.31}}, "measured": ["The measured electron affinity is 0.57 eV (quoted on the web site homepages.ucl.ac.uk).", "A measured value depends on the face, and on how clean and flat the surface was.", "Measured on BaO (Fm-3m): electron affinity 1 eV.", "Measured on BaO (Fm-3m): electron affinity 1.3 eV.", "Measured on BaO (Fm-3m): ionisation energy 5 eV (photoemission threshold)."], "ground_state": {"method": "r²SCAN", "program": "dft", "energy_above_hull_meV_per_atom": 0, "magnetic_order": "none"}, "notes_on_the_results": {"notes": ["Another cut of this face gives 0.64 J/m²."]}, "run_times": {"this_property": ["The learned potential PET-OMat, first guess at the structure, which DFT may not use (2 atoms): 9 s on 4 vCPUs (AMD EPYC).", "The learned potential PET-OMat, screening and relaxations of candidate slabs, 3 runs (at most 128 atoms): from 21 s (1 face) to 44 s (7 faces) on 16 vCPUs (AMD EPYC), summing to 92 s.", "r²SCAN relaxation in a fixed cell, 3 runs (cell with vacuum): from 12 s (12 atoms, 25 k-points, 3 steps) to 25 s (16 atoms, 15 k-points, 4 steps) on 4 vCPUs (AMD EPYC), summing to 62 s.", "r²SCAN relaxation in a fixed cell, 7 runs (cell with vacuum): from 19 s (22 atoms, 15 k-points, 5 steps) to 3.3 min (72 atoms, 6 k-points, 7 steps) on 16 vCPUs, summing to 9.7 min.", "r²SCAN single point, 16 runs: from 1 s (2 atoms, 324 k-points) to 51 s (52 atoms, 3 k-points, cell with vacuum) on 4 vCPUs (AMD EPYC), summing to 4.0 min.", "r²SCAN single point, 4 runs (cell with vacuum): from 18 s (44 atoms, 12 k-points) to 63 s (72 atoms, 8 k-points) on 16 vCPUs, summing to 2.5 min.", "r²SCAN single point with band energies, 5 runs (cell with vacuum): from 12 s (16 atoms, 36 k-points, bands at 23 k-points) to 2.1 min (72 atoms, 8 k-points, bands at 18 k-points) on 16 vCPUs, summing to 4.8 min.", "r²SCAN single point with band energies (2 atoms, 6×6×6 k-mesh, bands at 1 k-point): 1 s on 4 vCPUs (AMD EPYC).", "HSE06 single point, 6 runs: from 5 s (2 atoms, 6×6×6 k-mesh) to 13 min (52 atoms, 3 k-points, cell with vacuum) on 16 vCPUs, summing to 26 min.", "Together these used 12 vCPU-hours.", "These runs were for 5 cuts of its faces together."]}}